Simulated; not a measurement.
{"formula": "HfCuGa", "space_group": "P6_3mc", "property": "optical response and colour of a metal", "method": {"name": "r²SCAN", "program": "dft", "known_error": "In our tests on 21 metals, its reflectance near 633 nm missed the measured one by 4 percentage points in the median, but by 19 to 28 in copper, TiN and AuAl₂, and in an earlier test by 38 in VN."}, "notes": ["The spectrum is that of independent particles, without local fields or spin–orbit coupling. The free electrons' damping isn't calculated, but taken as 0.1 eV. The transitions between bands are smeared by 0.1 eV, and their lifetimes, which would smooth peaks and dips, are left out.", "A reflectance is a flat surface's at normal incidence, and the colour is that of its mirror reflection in daylight. They and ε are means over polarisations. The film is free-standing and has that mean ε, and the sunlight is AM1.5G. The sphere is far smaller than the wavelength, and a value for a range is a mean over photon energy.", "r²SCAN puts the filled d bands of Cu too high, so any transitions from them begin too low, in a true metal by some tenths of an eV.", "The lowest plasmon is taken as the first energy at which ε₁ rises through zero with an ε₂ under 2, or under 5 if that zero is sharp. The strongest peak of energy loss can lie far higher. Over 8 eV ε₁ often grazes zero, so the plasmon can be many eV wide, and another zero could have counted. Its energy hasn't been tested against measurement."], "values": {"unscreened_plasma_energy_of_free_electrons_eV": 2.69, "least_unscreened_plasma_energy_over_polarisations_eV": 1.98, "polarisation_of_plasmon_and_onset": "across c", "lowest_plasmon_eV": 14.32, "interband_onset_eV": null, "reflectance_percent": {"450 nm": 42, "550 nm": 47, "633 nm": 52, "650 nm": 54}, "permittivity_at_633_nm": {"ε1": -0.65, "ε2": 20}, "interband_ε2": {"0.5 eV": 1.3, "0.75 eV": 28, "1 eV": 25, "1.25 eV": 22, "1.5 eV": 35, "2 eV": 19, "3 eV": 13, "5 eV": 12}, "plasmonic_quality_−ε1/ε2_at_633_nm": 0.03, "colour_CIELAB": {"L*": 74, "a*": 3, "b*": 5, "C*": 6}, "sunlight_absorbed_by_an_opaque_piece_percent": 48, "daylight_through_a_10_nm_film_percent": 28, "width_of_hyperbolic_range_eV": 0.01, "absorption_of_a_small_sphere_in_water_um2_per_um3": {"400 to 700 nm": 14, "700 to 1350 nm": 3.9}, "mean_interband_ε2_from_800_to_2500_nm": 23}, "structure": {"cell": {"a": 4.157, "c": 6.454}, "sites": [["Hf", "2a", 0, 0, 0], ["Cu", "2b", "1/3", "2/3", 0.1909], ["Ga", "2b", "1/3", "2/3", 0.7729]], "relaxed_in": "r²SCAN", "starting_structure": "a calculated one from the Alexandria database"}, "ground_state": {"method": "r²SCAN", "program": "dft", "energy_above_hull_meV_per_atom": 0, "magnetic_order": "none"}, "notes_on_the_results": {"notes": ["The free electrons' plasma energy is 2.69 eV (3.0 across c and 2.0 along c). The plasmon is given for light polarised across c, where the crystal conducts best. That polarisation's ε₁ first rises through zero at 0.45 eV, but with an ε₂ of 9.6 that is too damped to count as a plasmon. The lowest zero that is sharp, or has little loss, is the plasmon at 14.32 eV.", "Up to 8 eV, the mean ε₂ of the transitions between bands has local peaks of 27 at 0.9 eV and 35 at 1.6 eV. For light polarised across c, the ε₂ of the transitions between bands is already over 1 at 0.3 eV, the lowest energy that is looked at, so no onset is given. A clear window, in which it stays under 1 just above the plasmon, is looked for only where the plasmon lies under 5 eV.", "At 633 nm, by axis, ε is 3.0 + 15i across c and −8.0 + 29i along c. Depending on the polarisation, it reflects 46% across c and 65% along c, a contrast of 19 points.", "The absorption of a small sphere of it in water has no strong, clear peak between 0.5 and 5 eV, but rises to 41 μm² per μm³ by 5 eV. The sphere's plasmon needs ε₁ near −3.5 and a small ε₂.", "From 4.63 eV to 5.61 eV, ε₁ is negative for one polarisation and positive for another, and that is the widest of several such stretches. But to count as hyperbolic it has to be larger in size than ε₂ in both, and no such range is 0.05 eV wide. Within that stretch it comes nearest at 5.44 eV, where ε is 1.8 + 12i across c and −2.5 + 10i along c."]}, "run_times": {"this_property": ["r²SCAN single point with independent-particle optics (6 atoms, 847 k-points, 99 bands, k·p interpolation between the k-points): 60 s on 4 vCPUs (AMD EPYC)."]}}